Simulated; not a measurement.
{"formula": "La8CoRuRh2", "space_group": "P2/m", "property": "surface energy and work function", "of": {"face": "(0 1 0)", "terminations": ["La2Co, with La2Rh at 2.08 Å beneath it as cut", "La2Rh, with La2Ru at 2.15 Å beneath it as cut"]}, "method": {"name": "r²SCAN on a slab", "program": "dft", "known_error": "In our r²SCAN tests, work functions were 0.2 eV too low on average and up to 0.7 (37 faces of 16 crystals), and five elements' mean surface energies within 21% of measurement; compounds' are untested."}, "notes": ["The slab has no spin, so any moment that Co would take up at the face is left out.", "The surface stress is rough: in our test on one face of a metal, it went from 0.8 to 1.9 N/m with the mesh and the thickness.", "The cut breaks 13.2 La–La (3.95 to 4.04 Å), 4.4 La–Co (2.76 Å) and 4.4 La–Rh (2.85 Å) bonds per nm², for the two new faces together.", "The slab's two sides differ, so its energy and stress are their means, and any pair of numbers is in the order of the terminations.", "The slab is bare and stoichiometric. A learned potential (PET-OMat) chose its cut and starting positions, from which r²SCAN relaxed it, with its middle held. A reconstruction may have been missed, and no other thickness was tried.", "The remaining notes are on the crystal's structure and ground state.", "r²SCAN puts the magnetic metals Cr, Fe and Co too low in energy beside many of their compounds, so one that has been made can seem unstable, most of all where that element is among its competing phases."], "values": {"mean_surface_energy_J_per_m2": 0.94, "work_function_eV": [2.7, 2.78], "mean_tensile_surface_stress_averaged_over_directions_N_per_m": 0.9, "outer_atoms_move_out_from_slab_middle_A": [{"La": -0.08, "Co": -0.26}, {"Rh": -0.18, "La": -0.13}]}, "structure": {"cell": {"a": 6.724, "b": 8.476, "c": 6.755, "beta": 89.74}, "sites": [["La", "2m", 0.2807, 0, 0.3194], ["La", "2n", 0.2807, 0.5, 0.3218], ["La", "4o", 0.2079, 0.2446, 0.8272], ["Co", "1a", 0, 0, 0], ["Ru", "1b", 0, 0.5, 0], ["Rh", "2l", 0.5, 0.2483, 0.5]], "relaxed_in": "r²SCAN", "starting_structure": "a calculated one from the Alexandria database", "slab": {"atoms": 24, "thickness_A": 17.0, "surface_cell": {"a": 6.72, "b": 6.76, "gamma": 89.7}}}, "ground_state": {"method": "r²SCAN", "program": "dft", "energy_above_hull_meV_per_atom": 51, "magnetic_order": "none"}, "notes_on_the_results": {"notes": ["Another cut of this face gives 0.93 J/m².", "Another cut of this face gives 0.92 J/m², as the mean of its two sides."]}, "run_times": {"this_property": ["The learned potential PET-OMat, first guess at the structure, which DFT may not use (12 atoms): 13 s on 4 vCPUs (AMD EPYC).", "The learned potential PET-OMat, screening and relaxations of candidate slabs, 3 runs (at most 112 atoms): from 49 s (1 face) to 4.2 min (13 faces) on 16 vCPUs (AMD EPYC), summing to 6.3 min.", "r²SCAN relaxation in a fixed cell, 6 runs (cell with vacuum): from 68 s (24 atoms, 36 k-points, 5 steps) to 11 min (48 atoms, 18 k-points, 7 steps) on 16 vCPUs, summing to 26 min.", "r²SCAN single point, 10 runs: from 33 s (12 atoms, 576 k-points) to 3.5 min (48 atoms, 40 k-points, cell with vacuum) on 16 vCPUs, summing to 20 min.", "Together these used 14 vCPU-hours.", "These runs were for 6 cuts of its faces together."]}}